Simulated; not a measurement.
{"formula": "Li2TaO3", "space_group": "C2/m", "property": "electronic permittivity and Born charges", "method": {"name": "HSE06 perturbation theory, with the ions held, on the structure from r²SCAN", "program": "dft", "known_error": "In our tests of HSE06 on 19 crystals without moments, the electronic permittivity was typically 2% from the measured one, and at worst 35% too low."}, "notes": ["The indices and the reflectance, at normal incidence, hold well below the gap and above the vibrations, and the polarisability is by Clausius and Mossotti's relation. A single permittivity is a mean over directions, and the single index and the reflectance follow from the mean electronic permittivity. The principal indices are listed lowest first, and the birefringence is their spread.", "Tensors have x along a and y in the plane of a and b, and a Born tensor is that of the atom at its site's listed position, with a row for each direction of the field. An element's sites are numbered in the structure's order.", "The structure's stability wasn't tested in HSE06.", "The values leave out spin–orbit coupling."], "caution": "Some of these results are doubtful; see the notes after them.", "structure": {"cell": {"a": 5.231, "b": 8.78, "c": 5.247, "beta": 108.02}, "sites": [["Li", "2a", 0, 0, 0], ["Li", "2d", 0, 0.5, 0.5], ["Li", "4g", 0, 0.3443, 0], ["Ta", "4h", 0, 0.15, 0.5], ["O", "4i", 0.2545, 0, 0.765], ["O", "8j", 0.2365, 0.1743, 0.274]], "relaxed_in": "r²SCAN", "starting_structure": "a calculated one from the Alexandria database"}, "values": {"electronic_permittivity": 4.45, "refractive_index": 2.11, "principal_refractive_indices": [1.816, 2.054, 2.415], "birefringence": 0.599, "reflectance_below_the_gap": 0.127, "electronic_polarisability_Å3_per_formula_unit": 7.32, "electronic_permittivity_tensor": [[4.2, 0, -0.13], [0, 5.83, 0], [-0.13, 0, 3.32]], "born_charges_e": [{"site": "Li1", "mean": 1.16, "tensor": [[0.78, 0, -0.09], [0, 1.14, 0], [-0.08, 0, 1.56]]}, {"site": "Li2", "mean": 1.06, "tensor": [[1.34, 0, 0.1], [0, 1.27, 0], [-0.01, 0, 0.58]]}, {"site": "Li3", "mean": 1.27, "tensor": [[1.2, 0, -0.03], [0, 1.05, 0], [0.08, 0, 1.57]]}, {"site": "Ta", "mean": 3.91, "tensor": [[5.29, 0, -0.58], [0, 3.46, 0], [-0.46, 0, 2.98]]}, {"site": "O1", "mean": -1.64, "tensor": [[-1.78, 0, -0.5], [0, -1.21, 0], [-0.38, 0, -1.92]]}, {"site": "O2", "mean": -2.33, "tensor": [[-2.88, -0.69, 0.55], [-1.44, -2.25, -0.27], [0.41, -0.2, -1.85]]}]}, "ground_state": {"method": "r²SCAN", "program": "dft", "energy_above_hull_meV_per_atom": 103, "magnetic_order": "none"}, "notes_on_the_results": {"notes": ["Where the gap without exact exchange is narrow or closed, as it is here, HSE06's electronic permittivity can be far off.", "The remaining notes are on the crystal's structure and ground state.", "At its size, the gap in r²SCAN is typically 20 to 40% too narrow, by our tests, and can be under half the real one."]}, "run_times": {"this_property": ["HSE06 single point (12 atoms, 84 k-points): 16 s on 16 vCPUs (AMD EPYC).", "HSE06 DFPT permittivity and Born charges with their ground state (12 atoms, 84 k-points, further k-points of its own for the field's response): 45 s on 16 vCPUs (AMD EPYC).", "Together these used 16 vCPU-minutes."]}}